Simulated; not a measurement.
{"formula": "Mg4PdPt", "space_group": "C2/m", "property": "orbital make-up of the electronic states", "method": {"name": "r²SCAN, with Löwdin's projections of the states", "program": "our DFT code", "known_error": "In our tests on 61 crystals, our DFT code and VASP agreed within 0.05 eV on a centre and 1 point on a share nine times in ten, but another choice of orbitals often changes a share by 10 to 60% of itself, and typically moves a centre by 0.1 eV, or by 0.3 for an early metal's d and 0.7 for a metal's p."}, "notes": ["Our DFT code projects the states on free atoms' orbitals, made orthogonal by Löwdin's method, and our own script averages over energy, so counts and shares are approximate.", "A shell's centre is the mean energy of the middle 80% of its filled states, over all its element's atoms, and its marks are the means around their 10% and 90% points. Its count includes its share of the bonds, so a formally empty shell has one too.", "Energies are from the Fermi level, and states are counted down to −12 eV. A shell may have gaps between its marks, so its centre is a mean and needn't be a level. Weight in a distant band can pull a mark far out, and the centre too.", "Densities of states are of both spins, and are converged to about 5%, except beside narrow peaks and in dips. Those at the Fermi level are averaged over about 0.1 eV, so beside a steep edge they take in its tail.", "These states are calculated without spin–orbit coupling, which would split Pt 5d."], "caution": "Some of these results are doubtful; see the notes after them.", "structure": {"cell": {"a": 10.492, "b": 3.254, "c": 6.496, "beta": 108.02}, "sites": [["Mg", "4i", 0.3533, 0, 0.1786], ["Mg", "4i", 0.354, 0, 0.6752], ["Pd", "2a", 0, 0, 0], ["Pt", "2c", 0, 0, 0.5]], "relaxed_in": "r²SCAN", "starting_structure": "a calculated one from the Alexandria database"}, "values": {"filled_shells": {"Pd 4d": {"electrons_per_atom": 9.7, "centre_eV": -3.21, "lower_mark_eV": -4.3, "upper_mark_eV": -2.2}, "Pt 5d": {"electrons_per_atom": 9.5, "centre_eV": -3.34, "lower_mark_eV": -4.6, "upper_mark_eV": -2.1}}, "states_at_the_fermi_level_per_eV_per_atom": 0.32, "mean_states_per_eV_per_atom_in_ranges_from_the_fermi_level": {"−1.5 to 0 eV": 0.35, "−0.3 to 0 eV": 0.35, "0 to 0.3 eV": 0.3, "0 to 1.5 eV": 0.28}, "shares_at_the_fermi_level_percent": {"Pt 5d": 11, "Pd 4d": 7, "the rest": 82}, "states_at_the_fermi_level_per_eV_per_atom_of_its_element": {"Pd 4d": 0.14, "Pt 5d": 0.21}}, "ground_state": {"method": "r²SCAN", "program": "our DFT code", "energy_above_hull_meV_per_atom": 65, "magnetic_order": "none"}, "notes_on_the_results": {"notes": ["Within 1.5 eV of the Fermi level the density of states, per eV and atom and averaged over about 0.1 eV, is highest (0.47) at −0.60 eV. Within 1.5 eV of the Fermi level it is lowest (0.26) at +0.95 eV.", "The rest of the states lies in shells that aren't named, such as most elements' outer s, or in no orbital, as between the atoms. At the Fermi level it is so large that the named shells are a poor description. Most metals' empty p shells aren't projected on, so their neighbours' counts and shares take in part of that weight."]}, "run_times": {"this_property": ["Our DFT code, r²SCAN single point with density of states (6 atoms, 726 k-points, 4,851-point k-mesh for the density of states): 27 s on 16 vCPUs (AMD EPYC)."]}}